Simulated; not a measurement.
{"formula": "Ti3SnO8", "space_group": "Immm", "property": "Raman spectrum", "method": {"name": "harmonic modes at Γ, from force constants, Born charges and Raman tensors by perturbation theory in r²SCAN, with Placzek's formula for a powder's areas at 532 nm and 300 K, off resonance", "program": "The DFT code, with our own scripts for the modes, their symmetries and their areas", "known_error": "In our tests on 40 insulators, half of 110 measured Raman lines were met within 1.4%, and nine in ten within 7%; none of those crystals had an imaginary mode at Γ."}, "notes": ["Strongest means of largest area. Widths aren't calculated, and a narrow line may stand taller.", "Only a few kinds of bond are examined in naming a mode's motion, so it may also stretch others.", "Wavevectors q are in the reciprocal axes of the conventional cell.", "The values leave out spin–orbit coupling.", "The remaining notes are on the crystal's structure and ground state.", "Another structure of this formula, one from Alexandria in space group P2, lies 14 meV per atom below the crystal.", "The gap in r²SCAN is typically 20 to 30% too narrow, by our tests."], "caution": "Some of these results are doubtful; see the notes after them.", "values": {"lines_allowed_by_symmetry": 15, "strongest_line_cm-1": null, "strongest_line_percent_of_area": null, "strongest_line_efficiency_1e-9_per_cm_per_sr": null, "total_efficiency_1e-9_per_cm_per_sr": null, "lines": [{"frequency_cm-1": 50, "symmetry": "B2g", "area_percent_of_strongest": null, "kinetic_energy_and_motion": "Ti 92%; stretches Ti–O"}, {"frequency_cm-1": 141, "symmetry": "B3g", "area_percent_of_strongest": null, "kinetic_energy_and_motion": "O 100%"}, {"frequency_cm-1": 157, "symmetry": "B2g", "area_percent_of_strongest": null, "kinetic_energy_and_motion": "O 93%"}, {"frequency_cm-1": 269, "symmetry": "B1g", "area_percent_of_strongest": null, "kinetic_energy_and_motion": "Ti 99%"}, {"frequency_cm-1": 281, "symmetry": "B3g", "area_percent_of_strongest": null, "kinetic_energy_and_motion": "O 100%"}, {"frequency_cm-1": 425, "symmetry": "B3g", "area_percent_of_strongest": null, "kinetic_energy_and_motion": "O 100%"}, {"frequency_cm-1": 433, "symmetry": "B2g", "area_percent_of_strongest": null, "kinetic_energy_and_motion": "O 100%; stretches Ti–O"}, {"frequency_cm-1": 451, "symmetry": "B1g", "area_percent_of_strongest": null, "kinetic_energy_and_motion": "O 99%; stretches Ti–O"}, {"frequency_cm-1": 458, "symmetry": "B2g", "area_percent_of_strongest": null, "kinetic_energy_and_motion": "O 100%"}, {"frequency_cm-1": 459, "symmetry": "Ag", "area_percent_of_strongest": null, "kinetic_energy_and_motion": "Ti 96%"}, {"frequency_cm-1": 470, "symmetry": "B1g", "area_percent_of_strongest": null, "kinetic_energy_and_motion": "O 100%; stretches Sn–O and Ti–O"}, {"frequency_cm-1": 485, "symmetry": "Ag", "area_percent_of_strongest": null, "kinetic_energy_and_motion": "O 98%"}, {"frequency_cm-1": 596, "symmetry": "Ag", "area_percent_of_strongest": null, "kinetic_energy_and_motion": "O 100%; stretches Ti–O"}, {"frequency_cm-1": 704, "symmetry": "Ag", "area_percent_of_strongest": null, "kinetic_energy_and_motion": "O 99%; stretches Ti–O"}, {"frequency_cm-1": 795, "symmetry": "Ag", "area_percent_of_strongest": null, "kinetic_energy_and_motion": "O 100%; stretches Ti–O"}], "optical_modes_by_where_symmetry_allows_them": {"Raman": "5Ag + 3B1g + 4B2g + 3B3g", "infrared": "5B1u + 6B2u + 6B3u", "neither Raman nor infrared": "Au"}, "mean_electronic_permittivity": 6.09}, "structure": {"cell": {"a": 6.032, "b": 6.565, "c": 6.568}, "sites": [["Ti", "2a", 0, 0, 0], ["Ti", "4f", 0.2513, 0.5, 0], ["Sn", "2b", 0, 0.5, 0.5], ["O", "4i", 0, 0, 0.3072], ["O", "4j", 0.5, 0, 0.3105], ["O", "8n", 0.2384, 0.1997, 0]], "relaxed_in": "r²SCAN", "starting_structure": "an ordered model of a disordered alloy, made by putting other elements into a structure from the Materials Project or the Crystallography Open Database and relaxing it with the learned potential PET-OMat"}, "ground_state": {"method": "r²SCAN", "program": "dft", "energy_above_hull_meV_per_atom": 37, "magnetic_order": "none"}, "notes_on_the_results": {"notes": ["By the unsettled areas, the line of largest area, at 50 cm⁻¹ and of symmetry B2g, has an efficiency of 1297 × 10⁻⁹ per cm and steradian, and 39% of the area of all the lines. Together, they have 3339 × 10⁻⁹ per cm and steradian.", "The line at 596 cm⁻¹ is 65% as strong as the strongest, so the calculation's error could make them change places.", "No strongest line or area counts as a value, since the structure is unstable as calculated.", "In the vibration at 50 cm⁻¹, with the largest move of an atom taken as 0.1 Å, the first-order changes of length include −0.09 to +0.09 Å for Ti–O (1.95 to 2.02 Å long, and changing most at 1.96).", "With a least direct gap of only 2.21 eV in r²SCAN, the Raman strengths are rough, and in our test a gap of 1.2 eV gave ZnO the wrong strongest line. They grow fast as a gap narrows, so any error in the gap shows in them, and a laser of 2.33 eV that is near the real gap, or above it, gives other strengths, by resonance.", "An imaginary frequency means that in r²SCAN the crystal would distort along that vibration. Moving the atoms along the vibration at 58i cm⁻¹ would lower the space group to Imm2.", "An imaginary mode, B2u at 58i cm⁻¹, isn't Raman-active, and so isn't among the lines.", "Its harmonic spectrum, by frozen waves, has a mode of 93i cm⁻¹ at q = (1/2, 1/2, 0), so the crystal may distort at 0 K, and all of this is for the undistorted structure."]}, "run_times": {"this_property": ["r²SCAN DFPT Γ-point phonons, permittivity and Born charges with their ground state (12 atoms, 108 k-points, further k-points of its own for the field's response): 26 s on 16 vCPUs (AMD EPYC).", "r²SCAN DFPT Raman tensors and χ⁽²⁾ with their ground state (12 atoms, 4×4×4 k-mesh, further k-points of its own for the field's response): 67 s on 16 vCPUs (AMD EPYC).", "Together these used 25 vCPU-minutes."]}}